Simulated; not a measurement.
{"formula": "La2YBi2", "space_group": "P4/mbm", "property": "Bader charges", "method": {"name": "r²SCAN+rVV10, with Bader's analysis of the density", "program": "our DFT code", "known_error": "In our tests on over 100 crystals, our DFT code's and VASP's mean charges of an element differed by 0.01 e in the median, and by about 0.3 e at most, in perchlorates, where our DFT code's match a calculation with all the electrons."}, "notes": ["A Bader charge is not an oxidation state: in a salt it's usually smaller, and in an alloy it also counts how the atoms share the space.", "Our own script averages the atoms' charges, and gives any maximum of the density on a bond between two like atoms of a non-metal or metalloid to those atoms.", "Electrons between the atoms, as in an electride, count as an atom's unless the density has a maximum there.", "The values leave out spin–orbit coupling."], "caution": "The crystal's structure or ground state is in some doubt; see the notes after the results.", "values": {"mean_charges_e": {"La": 1.24, "Y": 0.94, "Bi": -1.71}, "mean_basin_volumes_Å3": {"La": 26.6, "Y": 28.4, "Bi": 41.9}}, "structure": {"cell": {"a": 8.59, "c": 4.485}, "sites": [["La", "4g", 0.1504, 0.6504, 0], ["Y", "2b", 0, 0, 0.5], ["Bi", "4h", 0.346, 0.846, 0.5]], "relaxed_in": "r²SCAN+rVV10", "starting_structure": "a calculated one from the Alexandria database"}, "ground_state": {"method": "r²SCAN+rVV10", "program": "our DFT code", "energy_above_hull_meV_per_atom": 15, "magnetic_order": "antiferromagnetic"}, "notes_on_the_results": {"notes": ["The remaining notes are on the crystal's structure and ground state.", "DFT often gives a metal weak moments that the real one lacks, so this one's may not be real."]}, "run_times": {"this_property": ["Our DFT code, r²SCAN+rVV10 single point with Bader charges (20 atoms, 126 k-points, spin-polarised): 2.2 min on 16 vCPUs (AMD EPYC)."]}}